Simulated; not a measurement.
{"formula": "YScMg4Zn2", "space_group": "P-4m2", "property": "electric field gradients and quadrupole couplings", "method": {"name": "r²SCAN", "program": "dft", "known_error": "In our tests on 74 crystals, 83 quadrupole couplings of various elements lay typically 10% from the measured ones, and within 25% four times in five, though small ones can be far off."}, "notes": ["The gradients are for atoms at rest. Vzz is the tensor's principal value of largest size. A coupling is the size of eQVzz/h, for the isotope's tabulated quadrupole moment Q (Stone, IAEA, INDC(NDS)-0833, 2021). A site's number counts its element's sites in the structure's order."], "values": {"sites": {"Y": {"Vzz_1e21_V_per_m2": -0.34, "asymmetry": 0.0}, "Sc": {"Vzz_1e21_V_per_m2": 0.37, "asymmetry": 0.0, "Vzz_axis": "along c", "isotope": "45Sc", "quadrupole_coupling_size_MHz": 1.99, "highest_NQR_line_MHz": 0.426}, "Mg1": {"Vzz_1e21_V_per_m2": 0.17, "asymmetry": 0.0, "isotope": "25Mg", "quadrupole_coupling_size_MHz": 0.832, "highest_NQR_line_MHz": 0.249}, "Mg2": {"Vzz_1e21_V_per_m2": -0.17, "asymmetry": 0.0, "isotope": "25Mg", "quadrupole_coupling_size_MHz": 0.825, "highest_NQR_line_MHz": 0.247}, "Mg3": {"Vzz_1e21_V_per_m2": 0.08, "asymmetry": 0.17, "isotope": "25Mg", "quadrupole_coupling_size_MHz": 0.369, "highest_NQR_line_MHz": 0.11}, "Zn": {"Vzz_1e21_V_per_m2": 0.04, "asymmetry": 0.65, "isotope": "67Zn", "quadrupole_coupling_size_MHz": 0.122, "highest_NQR_line_MHz": 0.034}}}, "structure": {"cell": {"a": 4.882, "c": 6.928}, "sites": [["Y", "1a", 0, 0, 0], ["Sc", "1c", 0.5, 0.5, 0.5], ["Mg", "1b", 0.5, 0.5, 0], ["Mg", "1d", 0, 0, 0.5], ["Mg", "2g", 0, 0.5, 0.2638], ["Zn", "2g", 0, 0.5, 0.7359]], "relaxed_in": "r²SCAN", "starting_structure": "a calculated one from the Open Quantum Materials Database"}, "ground_state": {"method": "r²SCAN", "program": "dft", "energy_above_hull_meV_per_atom": 61, "magnetic_order": "none"}, "notes_on_the_results": {"notes": ["At Y, Mg1, Mg2, Mg3 and Zn, a coarser mesh of k-points may change the gradient by up to a quarter, or by 0.04 × 10²¹ V/m² where it is small."]}, "run_times": {"this_property": ["r²SCAN single point with electric field gradients (8 atoms, 2,304 k-points): 15 s on 16 vCPUs (AMD EPYC).", "r²SCAN single point with electric field gradients (8 atoms, 1,134 k-points): 28 s on 4 vCPUs (AMD EPYC).", "Together these used 5.9 vCPU-minutes."]}}